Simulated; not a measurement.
{"formula": "ZnAu2F8", "space_group": "P2_1/c", "property": "relaxed structure and formation energy", "method": {"name": "r²SCAN", "program": "our DFT code", "known_error": "On oxides and halides in our tests, it missed measured formation enthalpies by 0.07 eV per atom and volumes by 1% on average. Its competing phases and elements may have used any of our builds. Put on one zero, their energies agreed within 0.13 meV per atom in nine of ten, but about one magnetic run in fifty ended in another state."}, "notes": ["A learned potential took the relaxation's first steps, and DFT finished it. No distortion of lower symmetry was looked for, except any that an order of spins or orbitals brings, so the crystal may be unstable against one.", "The values with spin–orbit coupling rest on a further run, with no atom moved. All the others leave it out. In our tests on six compounds, our DFT code and VASP differed by 0.01 eV per atom on average in the coupling's effect on the formation energy.", "The hull is built from a list of measured and predicted phases of these elements, in the same method. Most of those were relaxed by a learned potential and then loosely by DFT, which in a few left the potential's cell as it was.", "In our tests the cohesive energies of 22 transition metals missed by 0.4 eV per atom on average, and a compound carries its elements' errors in proportion.", "A label such as F1 counts that element's sites, in the structure's order.", "The formation energy is relative to hcp Zn, fcc Au and F₂ molecules.", "In our tests on compounds of Rh, Ir, Pd, Pt or Au with oxygen or a halogen, the gap in r²SCAN was typically 30 to 50% narrower than HSE06's, which may itself be too wide."], "caution": "Some of these results are doubtful; see the notes after them.", "values": {"formation_energy_eV_per_atom": -1.582, "energy_above_hull_meV_per_atom": 0, "cohesive_energy_eV_per_atom": 2.98, "band_gap_eV": 2.31, "gap_is_direct": false, "least_direct_gap_eV": 2.38, "density_g_per_cm3": 6.58, "volume_Å3_per_atom": 14.01, "magnetic_order": "none", "formation_energy_with_spin_orbit_eV_per_atom": -1.603, "band_gap_with_spin_orbit_eV": 2.22, "least_direct_gap_with_spin_orbit_eV": 2.28, "dimensions_of_bonding": 3, "is_polar": false, "nearest_neighbours_Å": {"Au–F": 1.9, "Zn–F": 2.0}, "neighbours": {"Zn": "6 F (2 at 2.00 and 4 at 2.04 Å) [ZnF₆ octahedron, angles 80 to 100°]", "Au": "4 F (1 at 1.90, 2 at 1.94 and 1 at 1.96 Å) [AuF₄ square]", "F1": "1 Au at 1.94 Å and 1 Zn at 2.04 Å (Au–F–Zn 135°)", "F2": "1 Au at 1.96 Å and 1 Zn at 2.00 Å (Au–F–Zn 124°)", "F3": "1 Au at 1.94 Å and 1 Zn at 2.04 Å (Au–F–Zn 137°)", "F4": "1 Au at 1.90 Å"}, "shortest_distances_of_other_pairs_Å": {"Zn–Au": 3.5, "Au–Au": 3.88}, "lowest_mixture_of_other_formulas": [{"formula": "AuF3", "space_group": "P6_122", "share_of_atoms": 0.727, "formation_energy_eV_per_atom": -1.152, "structure_is_from": "the Materials Project"}, {"formula": "ZnF2", "space_group": "P4_2/mnm", "share_of_atoms": 0.273, "formation_energy_eV_per_atom": -2.591, "structure_is_from": "the Materials Project"}], "energy_above_that_mixture_meV_per_atom": -37}, "measured": ["Measured at an unlisted temperature: a = 5.487 Å, b = 5.518 Å, c = 10.831 Å and β = 109.26° (Müller, Zeitschrift für anorganische und allgemeine Chemie, 1987; COD 1510406). The relaxed volume is 0.4% smaller. In the measured cell, the relaxed fractional coordinates put every atom within 0.09 Å of its measured place.", "Measured: volume 14.07 Å³/atom (diffraction)."], "structure": {"cell": {"a": 5.517, "b": 5.509, "c": 10.777, "beta": 109.73}, "sites": [["Zn", "2a", 0, 0, 0], ["Au", "4e", 0.3673, 0.2057, 0.3367], ["F", "4e", 0.0674, 0.1004, 0.1914], ["F", "4e", 0.1657, 0.2052, 0.4561], ["F", "4e", 0.329, 0.6902, 0.5199], ["F", "4e", 0.4357, 0.7006, 0.2783]], "relaxed_in": "r²SCAN", "before_relaxation": {"source": "a measured one from the Crystallography Open Database", "space_group": "P2_1/c", "cell": {"a": 5.487, "b": 5.518, "c": 10.831, "beta": 109.26}, "sites": [["Zn", "2a", 0, 0, 0], ["Au", "4e", 0.3655, 0.2103, 0.3334], ["F", "4e", 0.0685, 0.1148, 0.1883], ["F", "4e", 0.1649, 0.2091, 0.4501], ["F", "4e", 0.3336, 0.6927, 0.5247], ["F", "4e", 0.4346, 0.7075, 0.2793]]}}, "notes_on_the_results": {"notes": ["Through its 6 F, Zn shares corners with 6 Au. Through its 4 F, Au shares corners with 3 Zn.", "Learned potentials relaxed some other structures of this formula and put them higher, and DFT didn't calculate them, so one may still be lower.", "No moments survive from a start with parallel spins.", "The band gap is indirect, from the zone-boundary point k = (0, 0.5, 0.5) to the zone-boundary point k = (0.5, 0, 0). The least direct gap lies at a point near k = (0.5, 0.43, 0). Here k is in the reciprocal axes of the conventional cell."]}, "run_times": {"relaxation_and_ground_state": ["Our DFT code, r²SCAN single point, 2 runs (22 atoms): 12 s (24 k-points) and 21 s (36 k-points, spin-polarised) on 4 vCPUs (AMD EPYC).", "Our DFT code, r²SCAN single point (22 atoms, 140 k-points): 11 s on 16 vCPUs (AMD EPYC).", "Our DFT code, r²SCAN relaxation (22 atoms, 36 k-points, 6 steps): 11 s on 16 vCPUs (AMD EPYC).", "Our DFT code, r²SCAN single point with band energies, 3 runs (22 atoms, 36 k-points): from 8 s (bands at 39 k-points) to 14 s (bands at 95 k-points) on 16 vCPUs (AMD EPYC), summing to 32 s.", "Our DFT code, r²SCAN+SOC single point with band energies (22 atoms, 24 k-points, bands at 15 k-points): 14 s on 16 vCPUs (AMD EPYC).", "Together these used 20 vCPU-minutes."]}}